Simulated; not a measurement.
{"title": "GeH₂(g) → GeH₂*, at two neighbouring rebonded atoms at a step's foot (bare Si and bare Si) on Si(001)-2×1 with rebonded SB steps", "sort": "addition to dangling bonds", "process": "epitaxy on Si from the vapour, or its doping, pretreatment or contamination", "equation": "GeH₂(g) → GeH₂*", "surface": "Si(001)-2×1 with rebonded SB steps: a strip of the top layer, three dimers long, that repeats every eight surface spacings. The steps cross its dimer rows, and the lower terrace's first atoms are bonded to their edges. It is clean. The site is two neighbouring rebonded atoms at a step's foot (Si and Si), which are bare. In the equation, * marks a group on the surface.", "molecules": ["germylene"], "series": [{"series": "addition to dangling bonds, as the face changes (reaction: GeH₂(g) → GeH₂*; crystal: Si; cover of the other sites: none)", "what_changes": "the face", "here": "(001)-2×1 with rebonded SB steps, at two neighbouring rebonded atoms at a step's foot (bare Si and bare Si)"}, {"series": "addition to dangling bonds, as the reaction changes (crystal: Si; face: (001)-2×1 with rebonded SB steps; cover of the other sites: none; at two neighbouring rebonded atoms at a step's foot (bare Si and bare Si))", "what_changes": "the reaction", "here": "GeH₂(g) → GeH₂*"}, {"series": "addition to dangling bonds, as the cover of the other sites changes (reaction: GeH₂(g) → GeH₂*; crystal: Si; face: (001)-2×1 with rebonded SB steps; at two neighbouring rebonded atoms at a step's foot (bare Si and bare Si))", "what_changes": "the cover of the other sites", "here": "none"}, {"series": "addition to dangling bonds, as the site changes (reaction: GeH₂(g) → GeH₂*; crystal: Si; face: (001)-2×1 with rebonded SB steps; cover of the other sites: none)", "what_changes": "the site", "here": "at two neighbouring rebonded atoms at a step's foot (bare Si and bare Si)"}], "method": {"slab": "The slab has 7 atomic layers, and was built at the bulk's r²SCAN+rVV10 lattice constants. Its lowest two layers are held, as is the underside's ending of H. The top's reconstruction and cover were chosen, and weren't tested against others. For this record DFT relaxed all but the 128 held atoms of the slab's 268 (Si₂₀₄H₆₄), in a periodic cell of 15.37 by 30.75 Å at 90° (4.73 nm²) that is 25 Å high.", "dft": "Plane-wave PAW DFT in our DFT code, with a cutoff of 510 eV (around which the plane waves fade out), the single k-point (0.25, 0.25), Gaussian smearing of 0.02 eV and a dipole correction. Each gas is one molecule in a box, at the same cutoff. Structures were converged on r²SCAN+rVV10's own forces, to 0.03 eV/Å unless a doubt says otherwise, by our optimiser, in which a learned potential only chooses the next point. Each energy is then a single point with a search for lower electronic states, magnetic ones included. The values in HSE06-D3(BJ), rev-vdW-DF2 and RPBE are such single points on r²SCAN+rVV10's structures, and not those methods' own minima or saddles. RPBE has no dispersion term, so can put a state that dispersion binds, as it does a large adsorbed molecule, far too high.", "search": "Paths were searched with the potential PET-MAD (PET-MAD-S 1.6, learned from r²SCAN without spin), with D3(BJ) added. From 1 choice of reacting atoms it relaxed 96 poses with the bonds half made, tried to climb from 4 of them to saddles, and drove the bonds from 10 other starts, and found 7 paths, repeats included. One of the lowest paths was then tried in DFT. A lower path, or another reaction altogether, may exist. Any barrier between the gas and the path's start wasn't searched for in DFT.", "zero_point_terms": "They are harmonic, from the vibrations of 10 atoms at and around the reacting bonds, with all the others held. Each is for r²SCAN+rVV10's own states, and needn't suit a method whose value is between others."}, "known_errors": ["This sort of step missed our check against measurements. Against the measured activation energy of acetylene's sticking on Si(001), with zero-point terms added and the lowest of our mechanisms, r²SCAN+rVV10 was 0.50 eV too low (311% of its size). On the same structures the error was 0.48 eV (302%) in HSE06-D3(BJ), 0.41 eV (255%) in rev-vdW-DF2, 0.01 eV (6%) in RPBE. An apparent activation energy of sticking is only a rough measure of the saddle's energy from the gas.", "In 94 random steps of this kind, a second search with two to four times the tries found a path more than 0.1 eV lower, or one with no barrier, in 6, where barriers averaged 1.0 eV. Six slower ones hadn't ended, and neither search can find a mechanism that wasn't among its routes.", "On our structures, mostly of non-metals, VASP's single points repeated 133 of r²SCAN+rVV10's barriers to 0.008 eV on average (1% of their mean size), and 159 reaction energies to 0.012 eV (1%). A finer k-mesh moved such values by under 0.01 eV on average (under 1%), and by 0.17 eV at most.", "Energies are electronic ones, extrapolated to no smearing, with no zero-point, thermal or entropy terms and no spin–orbit coupling. They hold for this slab and coverage, and the slab's size wasn't varied for this case."], "doubts": ["Some of these results are doubtful; see the notes after them."], "reacting_bonds": {"site_and_mechanism": "the Ge atom bridges the two sites", "bonds_to_form": ["Ge269–Si23", "Ge269–Si24"]}, "outcome": "No barrier was found along this path. DFT followed it downhill to the reacted state. It starts 0.32 eV below the reactants apart, with the gas's nearest atom 4.0 Å from one of the surface's.", "values": [{"quantity": "barrier from the path's start to its end", "definition": "No saddle was found, in r²SCAN+rVV10. The other methods didn't test that.", "eV": {"r²SCAN+rVV10": 0.0}}, {"quantity": "reaction energy", "definition": "The energy of the path's end less that of the reactants apart. It's negative where the step releases energy. The product is the minimum in which this path ends, and may not be the lowest.", "eV": {"r²SCAN+rVV10": -3.47, "HSE06-D3(BJ)": -3.43, "rev-vdW-DF2": -3.0, "RPBE": -2.62}, "agreement": "The slab's 3 methods with dispersion agree on the sign, and span 0.47 eV, or 14% of r²SCAN+rVV10's value. RPBE, without dispersion, has the same sign as r²SCAN+rVV10.", "zero_point_term_to_add_eV": {"r²SCAN+rVV10": 0.15}}], "notes": ["HSE06-D3(BJ)'s values are less sure, since the program warned of the surface before the step and the path's end (dispersion reference change).", "In rev-vdW-DF2 the atoms' moments differ much from r²SCAN+rVV10's in the path's end.", "In RPBE the atoms' moments differ much from r²SCAN+rVV10's in the path's end."], "states": {"about": "All of these are r²SCAN+rVV10's, unless a key names another method. An atom's number is its place in the cell, and a bonded neighbour is any atom within about 1.3 times the sum of the covalent radii, which at a saddle can be a mere contact. Energies count from the surface before the step, with any arriving gas far away. Stiff vibrations are the harmonic ones above 1300 cm⁻¹, of the atoms around the reacting bonds alone. Bader's charges are left out where their basins were doubtful, and on a slab with covalent bonds between like atoms, where their signs can mislead. Löwdin's are on another scale, and are too positive by the electrons that their orbitals miss, as their mean shows. Atoms' moments are Hirshfeld's. A slab's gap and edges are those of the whole thin slab at its k-points, surface states and underside included, so they aren't the material's own. Those points omit Γ, so they can overstate even the slab's gap, and serve only to compare states. Where a molecule has no bound empty level, its LUMO is a state of its box. The dipole is the whole cell's, and is positive where its positive end is on top.", "in_order": [{"state": "the surface before the step", "is": "a minimum", "bonded_neighbours_Å": {"Si23": "Si54 2.35, Si55 2.35, Si27 2.47", "Si24": "Si55 2.41, Si56 2.42, Si28 2.52"}, "loewdin_charges_e": {"Si23": 0.2, "Si24": -0.1, "mean of all atoms": 0.04}, "gap_eV": {"r²SCAN+rVV10": 0.39, "HSE06-D3(BJ)": 0.65}, "band_edges_from_the_vacuum_eV": {"r²SCAN+rVV10": {"highest_filled": -5.05, "lowest_empty": -4.66}, "HSE06-D3(BJ)": {"highest_filled": -5.15, "lowest_empty": -4.49}}, "dipole_e_Å": -0.39}, {"state": "the arriving gas", "is": "a molecule of GeH₂", "stiff_vibrations_per_cm": [1905, 1916], "bonded_neighbours_Å": {"Ge269": "H270 1.59, H271 1.59"}, "loewdin_charges_e": {"Ge269": 0.25, "mean of all atoms": 0.04}, "homo_lumo_gap_eV": {"r²SCAN+rVV10": 2.47, "HSE06-D3(BJ)": 3.18}}, {"state": "the path's start", "is": "no minimum, but the point from which DFT's free relaxation began, as the potential's search placed it", "energy_eV": -0.32, "lengths_Å": {"Ge269–Si23": 4.69, "Ge269–Si24": 3.96}}, {"state": "the path's end", "is": "a minimum", "energy_eV": -3.47, "lengths_Å": {"Ge269–Si23": 2.47, "Ge269–Si24": 2.47}, "stiff_vibrations_per_cm": [2050, 2076], "bonded_neighbours_Å": {"Si23": "Si55 2.38, Si54 2.47, Si27 2.50, Ge269 2.47", "Si24": "Si55 2.37, Si56 2.46, Si28 2.46, Ge269 2.47", "Ge269": "H271 1.54, H270 1.54, Si24 2.47, Si23 2.47"}, "loewdin_charges_e": {"Si23": 0.05, "Si24": 0.06, "Ge269": 0.2, "mean of all atoms": 0.04}, "moments_muB": {"cell": 0.0, "Si21": -0.36, "Si22": 0.28, "Si1": 0.17, "Si7": 0.11}, "gap_eV": {"r²SCAN+rVV10": 0.36, "HSE06-D3(BJ)": 0.59}, "dipole_e_Å": -0.23}]}, "structures": {"about": "Positions in Å of the reacting groups and the atoms that hold them, with the vacuum along +z. The slab is periodic in its plane, so two bonded atoms may be printed a cell apart. The minima and saddles are r²SCAN+rVV10's.", "the path's start": "Si23 7.66 10.70 13.37; Si24 11.45 10.45 14.07; Si27 7.72 13.16 13.58; Si28 11.48 12.93 13.64; Si54 5.64 9.81 12.56; Si55 9.68 9.80 12.56; Si56 13.31 9.81 12.60; Ge269 9.67 10.63 17.60; H270 8.80 9.31 17.54; H271 10.51 10.06 18.82", "the path's end": "Si23 7.87 10.58 13.72; Si24 11.29 10.54 13.73; Si27 7.78 13.07 13.57; Si28 11.45 12.99 13.57; Si54 5.77 9.82 12.65; Si55 9.59 9.85 12.24; Si56 13.36 9.79 12.63; Ge269 9.57 9.87 15.36; H270 9.58 8.33 15.41; H271 9.61 10.39 16.80"}, "notes_on_the_results": {"doubts": ["Each slab's structure was made without spin, and wasn't made again where a single point found a lower state, to keep the steps buckled. ", "The single point of the path's end has a force of 0.26 eV/Å, where the run that made its structure had 0.02. That run had no spin, and the single point has moments."]}, "run_times": ["relaxations with the learned potential PET-MAD and D3(BJ) (268 atoms): 100 s on 8 vCPUs (AMD EPYC).", "r²SCAN+rVV10 relaxation in our DFT code, with the learned potential PET-MAD choosing the steps, 3 runs (268 atoms): 208 to 571 s each on 16 vCPUs (AMD EPYC).", "a run of our DFT code that needed more memory, 7 runs (268 to 271 atoms): 148 to 396 s each on 16 vCPUs (AMD EPYC).", "r²SCAN+rVV10 single point in our DFT code, with a search for lower electronic states, 5 runs (268 to 271 atoms): 359 to 2,280 s each on 32 vCPUs (AMD EPYC).", "search for the step's paths with the learned potential PET-MAD and D3(BJ) (271 atoms): 2,192 s on 16 vCPUs (Intel Xeon).", "r²SCAN+rVV10 relaxation of a molecule in our DFT code, with the learned potential PET-MAD choosing the steps (3 atoms): 18 s on 8 vCPUs (AMD EPYC).", "r²SCAN+rVV10 single point of a molecule in our DFT code, with a search for lower electronic states (3 atoms): 21 s on 8 vCPUs (AMD EPYC).", "r²SCAN+rVV10 search for saddles and their ends in our DFT code, with the learned potential PET-MAD choosing the steps (271 atoms): 855 s on 16 vCPUs (AMD EPYC).", "rev-vdW-DF2 single point of a molecule in our DFT code, with a search for lower electronic states (3 atoms): 18 s on 8 vCPUs (AMD EPYC).", "RPBE single point of a molecule in our DFT code, with a search for lower electronic states (3 atoms): 14 s on 8 vCPUs (AMD EPYC).", "HSE06-D3(BJ) single point of a molecule in our DFT code, with a search for lower electronic states (3 atoms): 18 s on 8 vCPUs (AMD EPYC).", "rev-vdW-DF2 single point in our DFT code, with a search for lower electronic states, 2 runs (268 to 271 atoms): 178 to 525 s each on 32 vCPUs (AMD EPYC, Intel Xeon).", "RPBE single point in our DFT code, with a search for lower electronic states, 2 runs (268 to 271 atoms): 358 to 1,252 s each on 16 vCPUs (AMD EPYC).", "HSE06-D3(BJ) single point in our DFT code, with a search for lower electronic states (268 atoms): 55 s on one H200.", "HSE06-D3(BJ) single point in our DFT code, with a search for lower electronic states (271 atoms): 3,915 s on 32 vCPUs (AMD EPYC 9755).", "r²SCAN+rVV10 force constants by finite differences in our DFT code, 2 runs (268 to 271 atoms): 1,181 to 2,729 s each on 16 vCPUs (AMD EPYC).", "r²SCAN+rVV10 force constants by finite differences in our DFT code (3 atoms): 59 s on 8 vCPUs (Intel Xeon)."]}